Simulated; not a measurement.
{"formula": "Ni7Pt", "space_group": "Fm-3m", "property": "pair of antisites", "of": {"defect": "Ni and Pt on each other's sites", "charge": 0}, "method": {"name": "r²SCAN supercell, relaxed in a fixed cell", "program": "dft", "known_error": "It wasn't checked against measurement; in seven tests a larger cell changed it by up to 0.34 eV, and may change it by more where the two atoms aren't neighbours or leave their sites."}, "notes": ["Those differ slightly, which adds to the error of any difference between the runs, and can by itself fail a check.", "Two nearby atoms of unlike elements, from among Ni and Pt, were exchanged in a ferromagnetic supercell of 64 atoms that repeats every 10.1 Å, and all atoms were relaxed in the fixed cell.", "An element's sites are numbered in the order in which the structure lists them.", "The values leave out spin–orbit coupling.", "The remaining notes are on the crystal's structure and ground state.", "r²SCAN can give a metal moments that are too large, or that the real one lacks, and can choose the wrong order."], "values": {"energy_to_exchange_two_nearby_atoms_eV": 0.01}, "structure": {"cell": {"a": 7.119}, "sites": [["Ni", "4a", 0, 0, 0], ["Ni", "24d", 0, 0.25, 0.25], ["Pt", "4b", 0.5, 0.5, 0.5]], "relaxed_in": "r²SCAN", "starting_structure": "a calculated one from the Alexandria database"}, "ground_state": {"method": "r²SCAN", "program": "dft", "energy_above_hull_meV_per_atom": 10, "magnetic_order": "ferromagnetic"}, "notes_on_the_results": {"notes": ["The cheapest pair is Ni1–Pt (3.56 Å), whose exchange takes 0.01 eV.", "The mean distance to the atoms that were nearest to each site goes from 2.52 to 2.56 Å with Pt on Ni1's site (12 Ni) and from 2.52 to 2.47 Å with Ni on Pt's site (12 Ni).", "The exchanged atoms' moments: Pt +0.4 μB, against +0.3 on its own site; Ni +0.8 μB, against +0.9 on its own site. Each is counted in a sphere whose size follows the atom's shortest bond, so part of a change can come from that. It changes the crystal's net moment by +0.45 μB.", "The final run's finer k-points raised the swap's energy by 0.08 eV, which is included. A learned potential (PET-OMat) gave DFT its first guesses, and found no other low minimum by pushing the atoms around this pair, leaving aside any in which it goes back. Also relaxed: Ni2–Pt (2.52 Å), 0.16 eV higher. That comparison is only on the relaxation's coarser k-points."]}, "run_times": {"this_property": ["The learned potential PET-OMat, relaxations of a supercell with an antisite pair (64 atoms, 2 defect positions): 24 s on 16 vCPUs (AMD EPYC).", "r²SCAN relaxation in a fixed cell, 2 runs (64 atoms, 3×3×3 k-mesh, spin-polarised, 4 steps): 6 to 7 s each on one H100 GPU.", "r²SCAN relaxation in a fixed cell (64 atoms, 3×3×3 k-mesh, spin-polarised, 4 steps): 3.4 min on 16 vCPUs (Intel Xeon).", "r²SCAN single point, 3 runs (spin-polarised): from 7 s (8 atoms, 6×6×6 k-mesh) to 5.9 min (64 atoms, 3×3×3 k-mesh) on 4 vCPUs (Intel Xeon 6975P-C), summing to 6.3 min.", "r²SCAN single point (64 atoms, 3×3×3 k-mesh, spin-polarised): 1.9 min on 16 vCPUs (AMD EPYC).", "r²SCAN single point (64 atoms, 6×6×6 k-mesh, spin-polarised): 14 s on one H100 GPU.", "r²SCAN single point (64 atoms, 3×3×3 k-mesh, spin-polarised): 51 min on 4 vCPUs (AMD EPYC 9R45).", "r²SCAN single point, 3 runs (64 atoms, 3×3×3 k-mesh, spin-polarised): 5.9 to 11 min each on 16 vCPUs (AMD EPYC), summing to 28 min.", "Together these used 13 vCPU-hours and 27 s of an H100.", "Its runs, timed or not, include those on the perfect crystal."]}}